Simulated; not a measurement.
{"material": "amorphous SiO₂/largely crystalline HfO₂ with an oxide layer of Pr, at 10.9×10¹⁴ cations/cm²", "family": "thinner and thicker dipole layers between amorphous silica and largely crystalline hafnia", "design": {"dopant": "Pr", "codopant": null, "share": 50, "cations": 12}, "added_cations_1e14_per_cm2": {"Pr": 10.88}, "method": "Learned potentials made this structure. NEP89 quenched the two films, and PET-MAD relaxed them, and then, with every mass set to 25 u, melted the middle of the stack at 5000 K, held it at 3200 K for 4.5 ps, cooled it to 1400 K in 9 ps and then to 100 K, and relaxed it. r²SCAN in our DFT code at 500 eV (PAW, Γ point, dipole correction) then relaxed it for up to 12 steps, towards 0.12 eV/Å. Atoms tagged 0 stayed where the potentials put them, and those tagged 2 moved as one body. The undoped stacks' and crystalline oxides' values were calculated beforehand in our DFT code, with the same PAW files. A threshold shift is the vacuum step of a blank, which is the same stack with a layer of HfO₂, less this stack's. The learned potential is poor for open 4f shells, so it melted La in place of Pr, and only the DFT relaxation tells the two apart. There Pr is trivalent, with its 4f electrons held in the core, so their levels are left out of the gap. The blank's layer has as many cations as this one. What HSE06 adds to the blank is taken from a blank with eight. No cell was tested for whether bonds still join the silica to the hafnia.", "check_against_measurements": "At this dose the method failed its check. With La, Al and Y, mean shifts from the blank were 0.37 V off, where predicting no shift gives 0.29, though the three came out in the measured order. From the stack with no layer, which wasn't the check's zero, they were 0.20 V off. The measured values were interpolated or scaled from other doses, and the other elements and quantities are unchecked at this one. No measured shift was compared for Pr.", "limits": "There is no silicon channel, gate metal or fixed charge, and the layer was put at the interface by hand. The potentials have no explicit long-range electrostatics. PET-MAD's energies favour large dipoles more than r²SCAN's do, so it probably exaggerates differences between layers. The slab's free faces can set its gap. The melt's height is fixed by an assumed volume for each oxide, which the added thickness mostly repeats.", "note": "This is one small glass. Its step scatters from glass to glass by 0.6 to 1.2 V, depending on the layer, so only the mean of many is a prediction. A state's shares are as our DFT code divides it among the atoms, and another division would give other shares.", "caution": "Some of these results are doubtful; see the notes after them.", "zero_of_the_shifts": "The blank only adds HfO₂ to HfO₂, which should shift nothing, yet its vacuum step lies 0.41 ± 0.05 V from that of the stack with no layer, for an unknown cause. So the zero of these shifts is unsure by about that much, and those from the blank were mostly more negative than the measured ones.", "threshold_shift_of_all_cells_V": {"mean": -0.858, "standard_error": 0.08, "cells": 127, "mean_from_the_stack_with_no_layer": -0.445}, "r2SCAN": {"vacuum_step_hafnia_less_silica_eV": -0.205, "slab_gap_eV": 3.938, "highest_filled_state_shares": {"Si": 0.0, "O": 0.93, "Hf": 0.04, "Pr": 0.03}, "lowest_empty_state_shares": {"Si": 0.12, "O": 0.58, "Hf": 0.08, "Pr": 0.21}, "threshold_shift_V": -1.299, "largest_force_left_eV_per_angstrom": 0.362, "dopants": {"Pr": {"effective_coordination_number": 5.49, "oxygen_bond_angstrom": 2.419, "share_of_its_oxygens_on_Si": 0.38, "share_of_its_oxygens_on_Hf": 0.5}}, "Si_O_Si_bridges": 42, "oxygens_on_one_Si": 12, "O_O_bonds": 0}, "structure_from_the_learned_potentials": {"cell_angstrom": [10.5, 10.5, 31.0], "elements": "Si O Si O O O O O O Si O O Si O O O Si O O O Si O O O Si O O O O O Si O Si Si Si Si Si Si O O O O O Si Si O O O Si O O Si O Si Si O O Si O Si O O O O Si O O O O O Si O O Hf O O O O O O O O Hf Hf O Hf O O Hf O O O O O O O O O Hf Hf Hf Hf Hf Hf Hf O Hf O O O O O Hf Hf Hf Hf O O O Hf O O O Hf O O O Hf O O O O O Hf Hf O O O O Hf O Hf O O O O O O Pr Pr O Pr O O O O Pr Pr Pr O O Pr O O Pr O O Pr Pr O Pr O Pr O", "tags": "001010011000010001111111000001010000111000110110110101100110010001101110211221221112112121212112221212111221111211212211222211222212122112121221111111111111111111111111111111", "positions_angstrom": [[4.132, 8.754, 5.985], [2.688, 8.373, 5.283], [8.307, 10.107, 12.33], [7.721, 10.191, 6.346], [4.294, 6.482, 11.632], [3.812, 10.216, 6.593], [1.936, 1.716, 6.104], [3.902, 2.899, 10.253], [3.25, 8.052, 9.879], [5.612, 3.394, 6.697], [0.353, 2.418, 8.193], [10.269, 0.332, 6.699], [8.254, 7.881, 8.521], [9.567, 2.718, 10.38], [8.756, 3.938, 7.956], [3.432, 5.638, 8.403], [9.342, 2.672, 8.787], [1.49, 1.496, 10.616], [1.334, 5.663, 12.73], [6.357, 3.757, 10.834], [4.123, 8.028, 11.272], [5.331, 4.169, 13.183], [6.784, 0.272, 11.945], [1.489, 6.156, 10.105], [0.407, 1.832, 6.655], [3.043, 1.366, 8.373], [9.001, 9.326, 8.503], [4.945, 4.82, 6.274], [0.233, 7.231, 5.605], [0.82, 8.142, 11.847], [9.237, 6.753, 6.043], [3.488, 8.827, 12.596], [8.638, 3.799, 6.329], [2.546, 6.866, 9.028], [3.883, 5.871, 6.848], [1.753, 7.31, 6.131], [0.731, 6.584, 11.532], [1.126, 2.211, 14.114], [5.963, 1.261, 9.783], [9.83, 2.774, 5.828], [2.514, 5.866, 5.953], [5.71, 3.415, 8.301], [3.191, 8.614, 21.901], [10.48, 1.716, 11.308], [7.04, 8.724, 6.127], [3.069, 8.517, 15.17], [0.343, 10.087, 19.888], [8.46, 1.379, 8.309], [5.536, 2.85, 9.786], [9.543, 0.379, 11.533], [4.424, 7.41, 6.873], [8.214, 6.998, 11.446], [5.634, 8.903, 5.323], [4.197, 9.077, 14.108], [6.687, 4.43, 12.335], [9.16, 6.843, 7.666], [8.917, 5.226, 5.616], [3.0, 1.487, 9.997], [7.852, 7.241, 9.91], [3.354, 1.25, 6.804], [6.888, 8.104, 7.649], [9.62, 6.191, 11.558], [7.098, 3.296, 6.032], [4.581, 2.198, 6.293], [8.854, 0.055, 7.459], [3.91, 0.463, 10.906], [4.516, 0.144, 14.399], [1.863, 7.658, 7.75], [7.162, 5.995, 12.157], [5.445, 8.953, 10.79], [5.528, 0.066, 10.84], [8.114, 7.74, 5.38], [9.243, 1.64, 25.662], [4.122, 6.701, 21.527], [7.456, 6.0, 15.48], [6.434, 1.638, 25.713], [9.244, 5.143, 25.66], [8.359, 6.753, 19.876], [1.504, 3.389, 23.901], [4.0, 8.639, 25.664], [8.199, 3.512, 16.361], [1.532, 5.397, 17.839], [1.377, 5.195, 19.885], [0.038, 10.387, 25.289], [8.337, 0.054, 20.043], [6.916, 1.403, 20.518], [3.994, 1.645, 25.658], [5.8, 10.126, 20.647], [7.872, 1.64, 24.19], [0.367, 8.603, 21.88], [4.035, 6.888, 23.704], [1.655, 8.455, 18.05], [9.25, 8.641, 25.663], [10.184, 3.915, 19.458], [2.775, 5.211, 22.053], [3.991, 5.143, 25.664], [6.433, 5.138, 25.714], [4.029, 3.396, 23.704], [6.345, 4.678, 16.468], [5.288, 6.889, 25.289], [6.916, 5.381, 20.365], [2.623, 5.141, 24.188], [9.487, 3.457, 21.57], [9.561, 6.985, 21.59], [8.524, 3.166, 18.326], [6.754, 3.39, 23.9], [0.041, 6.89, 25.285], [8.274, 8.623, 21.987], [5.71, 7.087, 20.343], [7.801, 3.38, 20.336], [8.081, 1.597, 22.142], [9.28, 3.388, 23.706], [3.749, 3.394, 21.584], [1.67, 8.642, 20.204], [7.871, 5.14, 24.189], [4.05, 0.055, 21.499], [9.283, 10.388, 23.705], [1.185, 5.14, 25.711], [6.973, 4.837, 18.36], [9.637, 10.338, 21.56], [1.184, 1.638, 25.717], [6.44, 8.641, 25.715], [6.758, 10.389, 23.897], [5.284, 3.39, 25.287], [5.512, 8.182, 14.124], [8.81, 9.006, 17.143], [6.759, 6.891, 23.903], [5.291, 10.388, 25.288], [1.508, 10.39, 23.901], [4.034, 10.386, 23.706], [6.945, 0.577, 15.886], [9.284, 6.891, 23.703], [2.796, 1.607, 22.089], [2.627, 8.641, 24.189], [2.62, 1.64, 24.19], [5.211, 4.828, 21.347], [8.076, 5.275, 22.055], [1.51, 6.891, 23.895], [0.145, 5.123, 21.652], [0.034, 3.388, 25.29], [2.94, 6.796, 19.909], [7.876, 8.64, 24.19], [1.191, 8.638, 25.712], [0.358, 7.022, 19.902], [5.038, 1.975, 20.991], [2.599, 3.567, 19.958], [3.023, 10.256, 19.842], [4.521, 5.505, 16.695], [6.149, 1.787, 14.141], [10.318, 7.238, 17.54], [2.978, 1.9, 17.47], [9.417, 4.903, 14.453], [2.615, 2.864, 13.945], [10.296, 7.081, 15.128], [9.861, 1.749, 17.953], [8.491, 10.284, 13.903], [7.177, 8.712, 19.339], [7.232, 8.414, 15.451], [5.083, 0.825, 17.292], [8.283, 8.484, 12.11], [0.02, 1.777, 21.373], [1.041, 8.719, 13.984], [5.299, 2.964, 15.987], [5.608, 8.863, 17.421], [3.656, 7.514, 17.44], [0.398, 3.178, 15.222], [0.293, 2.488, 12.685], [2.818, 3.778, 16.378], [3.268, 4.532, 12.16], [6.922, 1.822, 18.51], [9.274, 0.682, 16.111], [0.871, 0.651, 14.508], [1.335, 1.575, 19.282], [7.827, 3.618, 13.145]]}, "structure_after_r2SCAN": {"cell_angstrom": [10.5, 10.5, 31.0], "elements": "Si O Si O O O O O O Si O O Si O O O Si O O O Si O O O Si O O O O O Si O Si Si Si Si Si Si O O O O O Si Si O O O Si O O Si O Si Si O O Si O Si O O O O Si O O O O O Si O O Hf O O O O O O O O Hf Hf O Hf O O Hf O O O O O O O O O Hf Hf Hf Hf Hf Hf Hf O Hf O O O O O Hf Hf Hf Hf O O O Hf O O O Hf O O O Hf O O O O O Hf Hf O O O O Hf O Hf O O O O O O Pr Pr O Pr O O O O Pr Pr Pr O O Pr O O Pr O O Pr Pr O Pr O Pr O", "tags": "001010011000010001111111000001010000111000110110110101100110010001101110211221221112112121212112221212111221111211212211222211222212122112121221111111111111111111111111111111", "positions_angstrom": [[4.132, 8.754, 5.985], [2.688, 8.373, 5.283], [8.439, 10.202, 12.323], [7.721, 10.191, 6.346], [4.554, 6.416, 11.232], [3.812, 10.216, 6.593], [1.936, 1.716, 6.104], [3.934, 2.918, 10.253], [3.331, 8.087, 9.746], [5.612, 3.394, 6.697], [0.353, 2.418, 8.193], [10.269, 0.332, 6.699], [8.254, 7.881, 8.521], [9.595, 2.794, 10.366], [8.756, 3.938, 7.956], [3.432, 5.638, 8.403], [9.342, 2.672, 8.787], [1.54, 1.548, 10.597], [1.44, 5.826, 12.694], [6.375, 3.881, 10.808], [4.299, 7.979, 11.064], [5.294, 4.386, 13.092], [6.929, 0.343, 12.011], [1.509, 6.202, 10.116], [0.407, 1.832, 6.655], [3.043, 1.366, 8.373], [9.001, 9.326, 8.503], [4.945, 4.82, 6.274], [0.233, 7.231, 5.605], [0.819, 8.306, 11.708], [9.237, 6.753, 6.043], [3.604, 8.558, 12.42], [8.638, 3.799, 6.329], [2.546, 6.866, 9.028], [3.883, 5.871, 6.848], [1.753, 7.31, 6.131], [0.784, 6.74, 11.533], [1.378, 2.551, 14.019], [6.031, 1.346, 9.925], [9.83, 2.774, 5.828], [2.514, 5.866, 5.953], [5.71, 3.415, 8.301], [3.917, 9.146, 21.474], [10.578, 1.88, 11.311], [7.04, 8.724, 6.127], [2.907, 8.97, 14.898], [0.918, 10.524, 19.48], [8.46, 1.379, 8.309], [5.575, 2.911, 9.815], [9.685, 0.526, 11.601], [4.424, 7.41, 6.873], [8.262, 7.085, 11.429], [5.634, 8.903, 5.323], [4.164, 9.166, 13.865], [6.698, 4.588, 12.307], [9.16, 6.843, 7.666], [8.917, 5.226, 5.616], [3.049, 1.497, 9.996], [7.898, 7.194, 9.884], [3.354, 1.25, 6.804], [6.888, 8.104, 7.649], [9.677, 6.295, 11.631], [7.098, 3.296, 6.032], [4.581, 2.198, 6.293], [8.854, 0.055, 7.459], [3.942, 0.446, 10.86], [4.624, 0.188, 13.574], [1.863, 7.658, 7.75], [7.191, 6.14, 12.146], [5.581, 9.019, 10.737], [5.584, 0.125, 10.96], [8.114, 7.74, 5.38], [9.954, 2.169, 25.25], [4.81, 7.223, 21.101], [7.698, 6.307, 15.108], [7.145, 2.166, 25.301], [9.955, 5.671, 25.248], [9.108, 7.287, 19.388], [2.215, 3.918, 23.489], [4.71, 9.167, 25.252], [8.719, 3.882, 16.005], [2.127, 5.948, 17.448], [2.1, 5.681, 19.48], [0.749, 10.916, 24.877], [8.924, 0.565, 19.72], [7.598, 1.99, 20.113], [4.705, 2.174, 25.246], [6.269, 10.889, 19.791], [8.582, 2.168, 23.778], [1.063, 9.122, 21.511], [4.746, 7.417, 23.292], [2.234, 8.972, 17.725], [9.961, 9.169, 25.251], [10.929, 4.366, 19.045], [3.49, 5.703, 21.641], [4.702, 5.671, 25.252], [7.144, 5.667, 25.302], [4.74, 3.924, 23.292], [6.788, 4.972, 16.222], [5.999, 7.418, 24.877], [7.629, 5.926, 19.97], [3.334, 5.669, 23.776], [10.2, 3.946, 21.186], [10.272, 7.498, 21.19], [9.232, 3.704, 17.95], [7.465, 3.918, 23.488], [0.752, 7.418, 24.873], [8.952, 9.126, 21.577], [6.53, 7.658, 20.226], [8.522, 3.905, 19.933], [8.79, 2.141, 21.74], [9.991, 3.917, 23.294], [4.451, 3.907, 21.165], [2.357, 9.168, 19.799], [8.582, 5.668, 23.777], [4.713, 0.619, 21.091], [9.994, 10.916, 23.293], [1.895, 5.668, 25.299], [7.628, 5.347, 18.0], [10.297, 10.838, 21.168], [1.895, 2.167, 25.305], [7.151, 9.169, 25.303], [7.468, 10.917, 23.485], [5.994, 3.918, 24.875], [5.325, 8.254, 14.527], [9.102, 9.47, 16.891], [7.47, 7.419, 23.491], [6.002, 10.916, 24.876], [2.218, 10.918, 23.489], [4.745, 10.915, 23.294], [6.954, 0.802, 15.501], [9.995, 7.419, 23.291], [3.466, 2.126, 21.659], [3.337, 9.169, 23.777], [3.331, 2.168, 23.778], [5.859, 5.309, 20.728], [8.781, 5.802, 21.64], [2.221, 7.42, 23.483], [0.85, 5.606, 21.252], [0.745, 3.917, 24.878], [3.682, 7.318, 19.465], [8.586, 9.168, 23.778], [1.902, 9.166, 25.3], [1.101, 7.494, 19.584], [5.861, 2.454, 21.017], [3.317, 4.029, 19.503], [3.606, 10.866, 19.475], [4.994, 5.796, 16.531], [5.876, 2.071, 13.931], [10.833, 7.803, 17.335], [3.429, 2.205, 17.109], [9.687, 5.227, 14.195], [2.945, 2.939, 13.727], [10.428, 7.42, 14.976], [10.385, 2.171, 17.579], [8.845, 10.158, 13.871], [7.768, 9.231, 18.999], [7.439, 8.69, 15.303], [5.526, 1.199, 17.366], [8.327, 8.608, 11.972], [0.716, 2.262, 21.005], [0.873, 9.171, 13.808], [5.655, 3.286, 15.847], [6.039, 9.202, 17.263], [4.109, 7.906, 16.846], [0.902, 3.739, 15.01], [0.488, 2.793, 12.58], [3.289, 4.179, 16.113], [3.306, 4.662, 11.954], [7.583, 2.352, 18.081], [9.249, 1.168, 15.901], [0.881, 1.079, 14.48], [1.865, 2.044, 18.869], [7.799, 3.749, 13.119]]}, "notes_on_the_results": {"known_limit": "Where our DFT code holds a lanthanide's 4f shell in the core, it uses pslibrary's PAW files with an added f projector. That projector was set by agreement with VASP, so a repeat in VASP isn't wholly independent. "}, "run_times": ["melt and quench of 2 cells with the learned potential PET-MAD, 64 runs (174 atoms): 2,315 to 6,805 s each on 4 vCPUs (AMD EPYC, Intel Xeon).", "r²SCAN relaxation in our DFT code, 128 runs (174 atoms): 188 to 1,014 s each on 16 vCPUs (AMD EPYC, Intel Xeon).", "HSE06 single point in our DFT code, 4 runs (174 atoms): 614 to 946 s each on 16 vCPUs (AMD EPYC, Intel Xeon)."]}